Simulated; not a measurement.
{"formula": "Ce2Np2N7", "space_group": "Fd-3m", "property": "orbital make-up of the electronic states", "method": {"name": "r²SCAN, with Löwdin's projections of the states", "program": "our DFT code", "known_error": "In our tests on 61 crystals, our DFT code and VASP agreed within 0.05 eV on a centre and 1 point on a share nine times in ten, but another choice of orbitals often changes a share by 10 to 60% of itself, and typically moves a centre by 0.1 eV, or by 0.3 for an early metal's d and 0.7 for a metal's p."}, "notes": ["Our DFT code projects the states on free atoms' orbitals, made orthogonal by Löwdin's method, and our own script averages over energy, so counts and shares are approximate.", "A shell's centre is the mean energy of the middle 80% of its filled states, over all its element's atoms, and its marks are the means around their 10% and 90% points. Its count includes its share of the bonds, so a formally empty shell has one too.", "What a shell has below the lowest energy that is counted, as in the 2s bands of N, O and F, is left out, so its count can be short.", "Energies are from the valence-band top, and states are counted down to −12 eV. A shell may have gaps between its marks, so its centre is a mean and needn't be a level. Weight in a distant band can pull a mark far out, and the centre too.", "In reality the 5f states of Np are much changed by spin–orbit coupling and by correlation, which are left out, so their figures are only a rough guide.", "The shares of the highest filled and the lowest empty state are means over any states that are degenerate with them. Those within 0.3 eV can differ, since a flatter band nearby can outweigh that state.", "The rest of the states lies in shells that aren't named, such as most elements' outer s, or in no orbital, as between the atoms. Most metals' empty p shells aren't projected on, so their neighbours' counts and shares take in part of that weight.", "The d shells of Ce and Np are wide enough to take in part of the neighbours' states, so their weight in the filled states can be too high.", "These states are calculated without spin–orbit coupling, which would split Ce 4f, and could mix or swap the make-up of the band edges.", "The remaining notes are on the crystal's structure and ground state.", "A partly filled 5f shell has several states in r²SCAN, and a calculation can end in one that is up to 0.1 eV per atom above the lowest, with another gap and another ranking of the magnetic orders.", "The ground state's moments on neptunium are the spins alone, without the orbital moments that spin–orbit coupling brings. The real moments on neptunium, and their order, may be quite different, or they may vanish.", "r²SCAN puts the filled 5f levels of neptunium too high and the empty ones too low, so the real gap may be much wider than r²SCAN's.", "The ground state's two gaps alone don't show whether spin–orbit coupling has inverted the bands.", "With spin–orbit coupling a gap in r²SCAN is usually too narrow, unless the bands are inverted, so it needn't be nearer the real one than the gap without.", "r²SCAN can choose the wrong magnetic order, or give one to a crystal that really has none."], "caution": "The crystal's structure or ground state is in some doubt; see the notes after the results.", "structure": {"origin_choice": 2, "cell": {"a": 10.711}, "sites": [["Ce", "16c", 0, 0, 0], ["Np", "16d", 0.5, 0.5, 0.5], ["N", "8a", 0.125, 0.125, 0.125], ["N", "48f", 0.4133, 0.125, 0.125]], "relaxed_in": "r²SCAN", "starting_structure": "a calculated one from the Alexandria database"}, "values": {"filled_shells": {"Ce 5d": {"electrons_per_atom": 1.6, "centre_eV": -2.71, "lower_mark_eV": -6.8, "upper_mark_eV": -1.2}, "Ce 4f": {"electrons_per_atom": 1.0, "centre_eV": -1.05, "lower_mark_eV": -2.5, "upper_mark_eV": -0.2}, "Np 6d": {"electrons_per_atom": 1.9, "centre_eV": -3.48, "lower_mark_eV": -6.6, "upper_mark_eV": -1.9}, "Np 5f": {"electrons_per_atom": 3.8, "centre_eV": -1.62, "lower_mark_eV": -3.3, "upper_mark_eV": -0.2}, "N 2p": {"electrons_per_atom": 3.6, "centre_eV": -2.33, "lower_mark_eV": -4.0, "upper_mark_eV": -0.7}}, "shares_within_0.3_eV_of_the_valence_band_top_percent": {"Np 5f": 47, "N 2p": 35, "Ce 4f": 13, "Ce 5d": 1, "Np 6d": 1, "the rest": 3}, "shares_within_0.3_eV_of_the_conduction_band_bottom_percent": {"Np 5f": 91, "Ce 4f": 5, "Np 6d": 1, "N 2p": 1, "Ce 5d": 1, "the rest": 1}, "shares_of_the_highest_filled_state_percent": {"Np 5f": 81, "N 2p": 12, "Ce 4f": 6, "the rest": 1}, "shares_of_the_lowest_empty_state_percent": {"Np 5f": 85, "Ce 4f": 7, "Np 6d": 4, "N 2p": 2, "Ce 5d": 1, "the rest": 1}, "other_spins_edge_below_the_valence_band_top_eV": 0.06, "other_spins_edge_above_the_conduction_band_bottom_eV": 0.04, "top_and_bottom_have_opposite_spins": false}, "ground_state": {"method": "r²SCAN", "program": "our DFT code", "energy_above_hull_meV_per_atom": 11, "magnetic_order": "ferromagnetic"}, "notes_on_the_results": {"notes": ["The remaining notes are on the crystal's structure and ground state.", "In its magnetic order, a distortion strains the crystal by up to 0.6% and shifts atoms by up to 0.03 Å, which is averaged out in the structure that is given."]}, "run_times": {"this_property": ["Our DFT code, r²SCAN single point with density of states (22 atoms, 6×6×6 k-mesh, 11×11×11 k-mesh for the density of states, spin-polarised): 4.3 min on 16 vCPUs (Intel Xeon)."]}}